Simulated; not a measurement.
{"formula": "Sr3Ti2O7", "space_group": "I4/mmm", "property": "relaxed structure and ground state", "method": {"name": "B3LYP", "program": "dft", "in_general": "The crystal is relaxed with density functional theory in a plane-wave PAW code, using B3LYP, a hybrid functional that was fitted to molecules, with a fifth of exact exchange, with spin. DFT starts from a learned potential's guess (PET-MAD or PET-OMat) where that lies near the starting structure, and from the starting structure too where the guess goes far. A few collinear magnetic orders are tried wherever a moment survives, and the relaxation keeps the starting symmetry unless such an order lowers it. All this is at 0 K, for perfectly ordered crystals, without zero-point energy, spin–orbit coupling, a Hubbard U or long-range dispersion forces. Here r²SCAN relaxes each crystal first and searches its magnetic orders. B3LYP then relaxes it again on a coarser k-mesh, and its energy is corrected to the usual mesh by the change that r²SCAN shows between the two. In HSE06, where we tested it, that leaves an error of about 2 meV per atom in an insulator, and up to 20 in a metal. Where both functionals give a crystal no moments and a gap of over 0.15 eV, and r²SCAN shows that the coarser mesh displaces its structure, that is corrected in the same way."}, "values": {"volume_Å3_per_atom": 13.15, "density_g_per_cm3": 4.95, "band_gap_eV": 3.71, "least_direct_gap_eV": 4.01, "magnetic_order": "none"}, "structure": {"cell": {"a": 3.927, "c": 20.462}, "sites": [["Sr", "2a", 0, 0, 0], ["Sr", "4e", 0, 0, 0.1845], ["Ti", "4e", 0, 0, 0.4024], ["O", "2b", 0, 0, 0.5], ["O", "4e", 0, 0, 0.3069], ["O", "8g", 0, 0.5, 0.0963]], "relaxed_in": "B3LYP", "starting_structure": "a measured one from the Crystallography Open Database", "before_relaxation": {"space_group": "I4/mmm", "cell": {"a": 3.899, "c": 20.4}, "sites": [["Sr", "2a", 0, 0, 0], ["Sr", "4e", 0, 0, 0.185], ["Ti", "4e", 0, 0, 0.405], ["O", "2b", 0, 0, 0.5], ["O", "4e", 0, 0, 0.31], ["O", "8g", 0, 0.5, 0.095]]}}, "measured": ["Measured at an unlisted temperature: a = 3.899 Å and c = 20.400 Å (Roczniki Chemii 33, 239, 1959; COD 1530317). The relaxed volume is 1.8% larger. In the measured cell, the relaxed fractional coordinates put every atom within 0.07 Å of its measured place."], "notes_on_the_results": {"notes": ["Relaxed Sr₃Ti₂O₇: space group I4/mmm, 12 atoms in the primitive cell, 13.15 Å³ per atom, 4.95 g/cm³", "Neighbours: Sr1 has 12 O at 2.78 Å [SrO₁₂ cuboctahedron]. Sr2 has 9 O (1 at 2.50, 4 at 2.67 and 4 at 2.78 Å). Ti has 6 O (1 at 1.95, 4 at 1.96 and 1 at 2.00 Å) [TiO₆ octahedron]. O1 has 2 Ti at 2.00 Å (180° apart) and 4 Sr at 2.78 Å. O2 has 1 Ti at 1.95 Å and 5 Sr (1 at 2.50 and 4 at 2.78 Å). O3 has 2 Ti at 1.96 Å (178° apart) and 4 Sr (2 at 2.67 and 2 at 2.78 Å). The shortest Sr–Ti distance is 3.30 Å, Sr–Sr 3.78 Å and Ti–Ti 3.93 Å.", "Formation energy: −3.379 eV per atom, from fcc Sr (space group Fm-3m), hcp Ti (space group P6_3/mmc) and O₂ molecules.", "Magnetism: no moments.", "r²SCAN had relaxed the crystal to 12.91 Å³ per atom.", "Band gap (B3LYP): 3.71 eV, indirect, from the zone-boundary point k = (0.5, 0.5, 0) to Γ. The least direct gap is 4.01 eV, at Γ. On this structure r²SCAN's gap is 2.32 eV, and its least direct gap is 2.62 eV. Here k is in the reciprocal axes of the conventional cell."]}, "run_times": {"this_calculation": ["r²SCAN single point, 4 runs (12 atoms): from 4 s (49 k-points) to 8 s (256 k-points) on 4 vCPUs, summing to 25 s.", "r²SCAN relaxation (12 atoms, 64 k-points, 5 steps): 7 s on 4 vCPUs (AMD EPYC).", "B3LYP relaxation (12 atoms, 49 k-points, 6 steps): 39 s on 16 vCPUs (AMD EPYC).", "r²SCAN single point with band energies, 2 runs (12 atoms, 64 k-points): 6 s (bands at 20 k-points) and 8 s (bands at 56 k-points) on 4 vCPUs (Intel Xeon).", "B3LYP single point with band energies (12 atoms, 64 k-points, bands at 3 k-points): 14 s on 16 vCPUs (AMD EPYC).", "Together these used 17 vCPU-minutes."]}}